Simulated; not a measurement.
{"formula": "Sc6MoO12", "space_group": "R-3", "property": "point defect", "of": {"defect": "interstitial Mo"}, "method": {"name": "HSE06 supercell at one k-point, with the atoms held where r²SCAN left them after a search in PBEsol, and corrected for its size", "program": "VASP 6.6.1, with our DFT code for the band gap and the permittivities, and pydefect 0.10.1 for the correction"}, "notes": ["Charges from +6 to +2 were calculated, in a supercell of 114 atoms whose images lie 11.0 Å apart. There, at one mean-value k-point, away from Γ, VASP relaxed 16 defect structures with PBEsol, and then, with r²SCAN, the best at each charge that the defect held. A relaxation stops, often at its first step in the second functional, once it is predicted to gain under 4 meV more in the first or 8 meV in the second, and that gain is counted. One that runs out of steps may have up to 50 meV left. The size correction (after Kumagai and Oba) uses a static permittivity of 26 to 48 by axis.", "VASP then ran HSE06 on five of the defect's structures and on the perfect cell, with the atoms held. Those are the states that were stable in r²SCAN or might become so, with any other spin that lay lowest in PBEsol but that neither of the two could hold, and the hybrid hasn't tested any other charge. The valence-band top is the perfect cell's highest level, moved by r²SCAN's step from its k-point to the true top, and the gap of 3.8 eV is HSE06's by our DFT code.", "Each charge's spin was chosen at a k-point that splits degenerate levels, and in PBEsol unless another came close there, so a higher one may be the true one. Only its likeliest places were calculated, so a lower one may have been missed. Only the nearest neighbours are listed, so longer bonds may be left out.", "In such a compound of Mo, HSE06's gap may be too wide as well as too narrow, and the levels' depths err with it.", "The remaining notes are on the crystal's structure and ground state.", "The gap in r²SCAN is typically 20 to 30% too narrow, by our tests."], "caution": "Some of these results are doubtful; see the notes after them.", "structure": {"cell": {"a": 9.228, "c": 8.729}, "sites": [["Sc", "18f", 0.0336, 0.2504, 0.6391], ["Mo", "3a", 0, 0, 0], ["O", "18f", 0.0251, 0.185, 0.8798], ["O", "18f", 0.0245, 0.217, 0.3946]], "relaxed_in": "r²SCAN", "starting_structure": "a calculated one from the Alexandria database"}, "values": {"host_band_gap_eV": 3.8, "stable_charges": null, "transition_levels": [{"charges": "+6/+5", "above_valence_band_eV": 1.84, "below_conduction_band_eV": 1.95}, {"charges": "+5/+4", "above_valence_band_eV": 2.22, "below_conduction_band_eV": 1.58}, {"charges": "+4/+3", "above_valence_band_eV": 2.51, "below_conduction_band_eV": 1.29}, {"charges": "+3/+2", "above_valence_band_eV": 3.42, "below_conduction_band_eV": 0.37}, {"charges": "+2/+1", "above_valence_band_eV": null, "below_conduction_band_eV": null}, {"charges": "+1/0", "above_valence_band_eV": null, "below_conduction_band_eV": null}]}, "ground_state": {"method": "r²SCAN", "program": "our DFT code", "energy_above_hull_meV_per_atom": 9, "magnetic_order": "none"}, "notes_on_the_results": {"notes": ["As the Fermi level rises through the gap, the defect's charge seems to go from +6 to +5, then +4, then +3, then +2, then +1, then 0. (+6/+5) lies 1.84 eV above the valence-band top and 1.95 eV below the conduction-band bottom. (+5/+4) lies 2.22 eV above the valence-band top and 1.58 eV below the conduction-band bottom. (+4/+3) lies 2.51 eV above the valence-band top and 1.29 eV below the conduction-band bottom. (+3/+2) lies 3.42 eV above the valence-band top and 0.37 eV below the conduction-band bottom. (+2/+1) isn't settled: at a charge of +1, its electron might trap itself in so polar a crystal, and no distortion that would trap it was calculated. (+1/0) isn't settled: at a charge of +1, its electron might trap itself in so polar a crystal, and no distortion that would trap it was calculated. It isn't known whether the defect can turn negative.", "Counting from the valence-band top, the study from r²SCAN's energies, in the same gap, has (+6/+5) at 1.99 eV; (+5/+4) at 2.09 eV; (+4/+3) at 2.62 eV; (+3/+2) at 3.33 eV; (+2/+1) not settled; (+1/0) not settled. Not all of that study's levels are settled.", "At a charge of +4, it has 6 O at 1.94 to 1.99 Å. At a charge of +3, with one unpaired electron and 75% of the atoms' spin on one Mo, it has 6 O at 1.96 to 2.06 Å. At a charge of +5, with one unpaired electron and 78% of the atoms' spin on one Mo, it has 6 O at 1.89 to 1.98 Å. At a charge of +2, it has 6 O at 1.99 to 2.13 Å and 1 Mo at 2.33 Å. At a charge of +6, it has 6 O at 1.90 Å.", "Where Mo has a partly filled d or f shell, its levels are less sure, since its structures and spins come from semilocal functionals, and a hybrid too can misplace such a shell. At a charge of +6 the correction for the cell's size is 2.7 eV. It takes the charge as a point, and hasn't been tested here at so high a charge, so what rests on that state is less sure than usual."], "on_the_method": {"known_error": "This sort of defect wasn't checked systematically, but donors' levels deeper than 0.1 eV were 0.3 eV from measured ones on average, and anion vacancies' 0.5 eV."}}, "run_times": {"this_property": ["Our DFT code, r²SCAN single point (19 atoms, 54 k-points): 12 s on 4 vCPUs (Intel Xeon 6975P-C).", "Our DFT code, HSE06 single point with band energies (19 atoms, 54 k-points, bands at 6 k-points): 1.7 min on 16 vCPUs (AMD EPYC).", "Our DFT code, r²SCAN single point with band energies (19 atoms, 100 k-points, bands at 4 k-points): 14 s on 4 vCPUs (Intel Xeon Platinum 8488C).", "Our DFT code, r²SCAN DFPT Γ-point phonons, permittivity and Born charges with their ground state (19 atoms, 81 k-points, further k-points of its own for the field's response): 41 s on 16 vCPUs (AMD EPYC).", "pydefect, finite-size charge corrections, 27 runs: 2 to 4 s each on 4 vCPUs, summing to 67 s.", "Its runs, timed or not, include those on the perfect crystal, and the semilocal search for the defect's structures."]}}